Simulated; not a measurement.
{"formula": "EuCrO4", "space_group": "I4_1/amd", "property": "Mössbauer parameters", "of": {"nucleus": "151Eu"}, "method": {"name": "r²SCAN", "program": "dft", "known_error": "In our tests its isomer shifts missed 26 measured ones by 1.3 mm/s on average, of a range of 14."}, "notes": ["The parameters are for atoms at rest. Velocities are for the γ ray of 21.54 keV. The coupling is eQVzz, for the ground level's tabulated quadrupole moment Q of +903 mb (Stone, IAEA, INDC(NDS)-0833, 2021).", "The isomer shift is against EuF₃, from the density at the nucleus by a straight line that is fitted to the measured shifts of 26 sites. It spreads the shifts of Eu(II) about half as widely again as they are measured. For Eu(III) it has held only in oxides and a fluoride. Beside Cl and Br, r²SCAN left that ion partly divalent, and its shift 4 mm/s too low. We haven't compared this nucleus's calculated couplings with measured ones.", "Spin–orbit coupling is left out, which can move the gradients at and beside Eu. In our tests it moved some heavy elements' by next to nothing, and Bi's in Bi₂Se₃ by over half.", "The gradients are those of the magnetic state, whose order, uneven filling of the orbitals or slight distortion can give a site a gradient or an asymmetry that the structure's symmetry forbids.", "In a metal, Eu that is really trivalent or of intermediate valence can come out too nearly divalent, with a shift that is several mm/s too low.", "The remaining notes are on the crystal's structure and ground state.", "r²SCAN can make the volume of a compound of divalent Eu 5% too small. It also binds trivalent Eu too weakly, by about 0.6 eV for each Eu atom beyond its usual error, in our test against measurement.", "r²SCAN can give a metal moments that are too large, or that the real one lacks, and can choose the wrong order."], "caution": "The crystal's structure or ground state is in some doubt; see the notes after the results.", "values": {"sites": {"Eu": {"isomer_shift_mm_per_s": -6.2, "quadrupole_coupling_mm_per_s": null}}}, "structure": {"origin_choice": 2, "cell": {"a": 7.328, "c": 6.371}, "sites": [["Eu", "4a", 0, 0.75, 0.125], ["Cr", "4b", 0, 0.25, 0.375], ["O", "16h", 0, 0.071, 0.2138]], "relaxed_in": "r²SCAN", "starting_structure": "a measured one from the Crystallography Open Database"}, "ground_state": {"method": "r²SCAN", "program": "dft", "energy_above_hull_meV_per_atom": 0, "magnetic_order": "ferromagnetic"}, "notes_on_the_results": {"notes": ["At Eu the calculation gives a quadrupole coupling eQVzz of +2.10 mm/s, from Vzz = +1.67 along c and η = 0, with Vzz in 10²¹ V/m².", "No quadrupole coupling is given as a value, since the f shell isn't half full, and this calculation can't be relied on for which of its orbitals are filled.", "No hyperfine field is given, since in our tests at Eu and Gd its contact part was 3 to 8 times the whole measured field.", "The remaining notes are on the crystal's structure and ground state.", "Its Eu has a moment of about 6 μB, which marks it as trivalent, or nearly so. The real trivalent ion has no moment in its ground state, since its orbital moment, which is left out here, cancels its spin. r²SCAN also puts its one empty majority-spin 4f level at or just above the Fermi level, which closes any real gap or makes it far too narrow.", "The Cr ions lie on a symmetry axis and, by a rough count from the net moment, may have their d level partly filled, and no run started from a Jahn–Teller distortion that alternates from ion to ion. So r²SCAN could have missed a gap that needs such a distortion, or an order of the orbitals or charges.", "r²SCAN puts europium's filled 4f states too high, which often closes a gap, and then makes its magnetic order unreliable. In that functional the crystal's electrons nearly fill whole bands, so the real one may well be a semiconductor."]}, "run_times": {"this_property": ["r²SCAN single point with electric field gradients, 2 runs (12 atoms, spin-polarised): 44 s (8×8×8 k-mesh) and 50 s (1,008 k-points) on 16 vCPUs (AMD EPYC)."]}}